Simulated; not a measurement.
{"formula": "TiVO3", "space_group": "R-3", "property": "dielectric response", "method": {"name": "PBEsol+U (U = 2.4 eV on V) perturbation theory, at 0 K, in its magnetic order", "program": "dft", "known_error": "In our tests of PBEsol on magnetic insulators, nearly all with a U, the electronic permittivity was typically 17% above the measured one (17 crystals, whose mean errors ran from 5 to 40%), and the static one typically 15% off, mostly too high, and at worst by about 43% (19, many measured at room temperature)."}, "notes": ["The indices and the reflectance, at normal incidence, hold well below the gap and above the vibrations, and the polarisability is by Clausius and Mossotti's relation. A single permittivity is a mean over directions, and the single index and the reflectance follow from the mean electronic permittivity. The principal indices are listed lowest first, and the birefringence is their spread.", "Tensors have x along a and y in the plane of a and b, and a Born tensor is that of the atom at its site's listed position, with a row for each direction of the field.", "The listed frequencies are harmonic, at Γ and transverse, with each degenerate set given once. Stability away from Γ wasn't calculated.", "The remaining notes are on the crystal's structure and ground state.", "In our tests on oxides, the gap in r²SCAN with a U missed measured ones by 0.5 eV on average, and was about as often too wide as too narrow.", "r²SCAN+U can choose the wrong magnetic order, or give one to a crystal that really has none."], "caution": "Some of these results are doubtful; see the notes after them.", "structure": {"cell": {"a": 5.081, "c": 14.08}, "sites": [["Ti", "6c", 0, 0, 0.1466], ["V", "6c", 0, 0, 0.3465], ["O", "18f", 0.0177, 0.3162, 0.7542]], "relaxed_in": "r²SCAN+U (U = 1.4 eV on Ti and 1 eV on V)", "starting_structure": "a calculated one from the Materials Project"}, "values": {"static_permittivity": 24.9, "electronic_permittivity": 11.8, "ionic_permittivity": 13.1, "refractive_index": 3.43, "principal_refractive_indices": [3.333, 3.333, 3.612], "birefringence": 0.28, "reflectance_below_the_gap": 0.301, "electronic_polarisability_Å3_per_formula_unit": 9.62, "static_permittivity_tensor": [[26.9, 0, 0], [0, 26.9, 0], [0, 0, 20.7]], "electronic_permittivity_tensor": [[11.1, 0, 0], [0, 11.1, 0], [0, 0, 13.0]], "born_charges_e": [{"site": "Ti", "mean": 6.07, "tensor": [[6.21, -0.17, 0], [0.17, 6.21, 0], [0, 0, 5.8]]}, {"site": "V", "mean": 1.43, "tensor": [[1.81, -0.12, 0], [0.12, 1.81, 0], [0, 0, 0.66]]}, {"site": "O", "mean": -2.5, "tensor": [[-1.91, -0.25, -0.68], [-0.44, -3.44, -0.46], [-0.68, -0.72, -2.15]]}], "infrared_active_frequencies_cm-1": [258, 328, 330, 366, 418, 468, 566, 619], "permittivity_that_each_adds": [3.34, 3.53, 0.58, 0.09, 1.7, 1.44, 1.98, 0.45], "other_optical_frequencies_cm-1": [202, 232, 247, 286, 351, 368, 451, 454, 594, 604], "highest_polar_longitudinal_frequency_cm-1": 675}, "ground_state": {"method": "r²SCAN+U", "program": "dft", "energy_above_hull_meV_per_atom": 0, "magnetic_order": "antiferromagnetic"}, "notes_on_the_results": {"notes": ["Perturbation theory here doesn't take r²SCAN+U with spin, so the crystal was relaxed again in PBEsol+U, with a U of 2.4 eV on V. These results are for that crystal, and the structure that is given is the one from which it began. The new cell is 1.8% smaller, and its gap on the k-mesh is 0.85 eV.", "Of the 13.1 that the ions add to the mean permittivity, 3.53 comes from the vibration at 328 cm⁻¹ (kinetic energy 85% O and 13% V), 3.34 from that at 258 cm⁻¹ (56% Ti and 37% V) and 1.98 from that at 566 cm⁻¹ (92% O). The polar vibrations' mean frequency, weighted by what each adds and taken over inverse squares, is 341 cm⁻¹.", "The lowest optical vibration's kinetic energy is 93% Ti, and the highest one's 96% O.", "With so narrow a gap the electronic permittivity can be far off.", "The structure's symmetry forbids piezoelectricity.", "A separate calculation in HSE06, on the structure that is given, gave a mean electronic permittivity of 7.72. HSE06 was usually the nearer to measurement in our tests on magnets, so this record's electronic permittivity and indices may be too high by more than its known error says. But with so narrow a gap HSE06's can be far off too."]}, "run_times": {"this_property": ["PBEsol+U single point (20 atoms, 49 k-points, spin-polarised): 24 s on 4 vCPUs (Intel Xeon).", "PBEsol+U single point, 2 runs (20 atoms, spin-polarised): 15 s (256 k-points) and 33 s (242 k-points) on 16 vCPUs (Intel Xeon).", "PBEsol+U relaxation (20 atoms, 100 k-points, spin-polarised, 6 steps): 18 s on 16 vCPUs (AMD EPYC).", "PBEsol+U single point with band energies, 2 runs (20 atoms, 242 k-points, spin-polarised): 14 s (bands at 41 k-points) and 53 s (bands at 119 k-points) on 16 vCPUs.", "PBEsol+U DFPT Γ-point phonons, permittivity and Born charges with their ground state (20 atoms, 108 k-points, 256-point k-mesh for the field's response in a reduced basis, spin-polarised): 24 min on 16 vCPUs (AMD EPYC).", "Together these used 7.0 vCPU-hours."]}}